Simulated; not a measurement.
{"material": "amorphous SiO₂/largely crystalline HfO₂ with an oxide layer of 50% Al and 50% Ho, at 10.9×10¹⁴ cations/cm²", "family": "thinner and thicker dipole layers between amorphous silica and largely crystalline hafnia", "design": {"dopant": "Al", "codopant": "Ho", "share": 50, "cations": 12}, "added_cations_1e14_per_cm2": {"Al": 5.44, "Ho": 5.44}, "method": "Learned potentials made this structure. NEP89 quenched the two films, and PET-MAD relaxed them, and then, with every mass set to 25 u, melted the middle of the stack at 5000 K, held it at 3200 K for 4.5 ps, cooled it to 1400 K in 9 ps and then to 100 K, and relaxed it. r²SCAN in our DFT code at 500 eV (PAW, Γ point, dipole correction) then relaxed it for up to 12 steps, towards 0.12 eV/Å. Atoms tagged 0 stayed where the potentials put them, and those tagged 2 moved as one body. The undoped stacks' and crystalline oxides' values were calculated beforehand in our DFT code, with the same PAW files. A threshold shift is the vacuum step of a blank, which is the same stack with a layer of HfO₂, less this stack's. The learned potential is poor for open 4f shells, so it melted Y in place of Ho, and only the DFT relaxation tells the two apart. There Ho is trivalent, with its 4f electrons held in the core, so their levels are left out of the gap. The blank's layer has as many cations as this one. What HSE06 adds to the blank is taken from a blank with eight. No cell was tested for whether bonds still join the silica to the hafnia.", "check_against_measurements": "At this dose the method failed its check. With La, Al and Y, mean shifts from the blank were 0.37 V off, where predicting no shift gives 0.29, though the three came out in the measured order. From the stack with no layer, which wasn't the check's zero, they were 0.20 V off. The measured values were interpolated or scaled from other doses, and the other elements and quantities are unchecked at this one. Measured with Al alone, in other stacks: +40 mV for each 10¹⁴/cm² (Suarez-Segovia et al., IEEE Electron Device Letters), and +0.12 V for 0.56 nm of its oxide (Zheng et al., IEEE Transactions on Electron Devices, 2022). No measured shift was compared for Ho.", "limits": "There is no silicon channel, gate metal or fixed charge, and the layer was put at the interface by hand. The potentials have no explicit long-range electrostatics. PET-MAD's energies favour large dipoles more than r²SCAN's do, so it probably exaggerates differences between layers. The slab's free faces can set its gap. The melt's height is fixed by an assumed volume for each oxide, which the added thickness mostly repeats.", "note": "This is one small glass. Its step scatters from glass to glass by 0.6 to 1.2 V, depending on the layer, so only the mean of many is a prediction. A state's shares are as our DFT code divides it among the atoms, and another division would give other shares.", "caution": "Some of these results are doubtful; see the notes after them.", "zero_of_the_shifts": "The blank only adds HfO₂ to HfO₂, which should shift nothing, yet its vacuum step lies 0.41 ± 0.05 V from that of the stack with no layer, for an unknown cause. So the zero of these shifts is unsure by about that much, and those from the blank were mostly more negative than the measured ones. This layer's mean shift is negative from the blank and positive from the stack with no layer, so the calculation doesn't show which way it moves a threshold.", "threshold_shift_of_all_cells_V": {"mean": -0.282, "standard_error": 0.087, "cells": 128, "mean_from_the_stack_with_no_layer": 0.128}, "r2SCAN": {"vacuum_step_hafnia_less_silica_eV": -0.993, "slab_gap_eV": 4.175, "highest_filled_state_shares": {"O": 0.94, "Si": 0.0, "Hf": 0.06, "Ho": 0.0, "Al": 0.01}, "lowest_empty_state_shares": {"O": 0.59, "Si": 0.04, "Hf": 0.25, "Ho": 0.1, "Al": 0.02}, "threshold_shift_V": -0.055, "largest_force_left_eV_per_angstrom": 0.075, "dopants": {"Al": {"effective_coordination_number": 4.19, "oxygen_bond_angstrom": 1.786, "share_of_its_oxygens_on_Si": 0.27, "share_of_its_oxygens_on_Hf": 0.59}, "Ho": {"effective_coordination_number": 4.67, "oxygen_bond_angstrom": 2.226, "share_of_its_oxygens_on_Si": 0.54, "share_of_its_oxygens_on_Hf": 0.33}}, "Si_O_Si_bridges": 40, "oxygens_on_one_Si": 16, "O_O_bonds": 0}, "structure_from_the_learned_potentials": {"cell_angstrom": [10.5, 10.5, 30.0], "elements": "O O Si O O Si O O O O Si Si O Si O O Si Si Si O Si O O O Si Si O O O O Si Si O O O O Si O O O O O Si O Si Si O Si O O O O Si O O O O O O O O Si O Si Si Si O O Si O O O O O Hf O O O O O O Hf Hf Hf Hf O Hf Hf O O O O O O O Hf O Hf O O O O O O Hf O Hf Hf O O Hf O Hf O O O O O Hf Hf Hf O O Hf O O O Hf O O O Hf Hf O O Hf O O O O Hf Hf O O Ho O O O O Al O O Ho Ho Al O O Ho O O Ho Al O O O Al O Al Al O O Ho O O", "tags": "100111001101111001110010100101000110100000010100001100010110011111110101211221212111122111112222212112211222112221221111111122221112212212112222111111111111111111111111111111", "positions_angstrom": [[1.995, 4.074, 12.228], [4.109, 6.675, 7.456], [1.584, 4.051, 7.98], [9.055, 10.357, 12.336], [7.86, 5.615, 10.733], [0.911, 4.228, 11.075], [2.352, 7.379, 5.703], [8.678, 5.124, 7.597], [10.198, 3.161, 11.584], [8.595, 3.43, 9.609], [1.629, 8.667, 6.424], [9.193, 6.223, 11.417], [1.184, 6.802, 12.93], [2.191, 8.599, 9.617], [7.255, 8.69, 12.586], [1.655, 8.47, 8.05], [7.398, 9.168, 8.513], [5.174, 6.375, 13.059], [8.372, 9.11, 11.484], [6.229, 4.436, 18.756], [3.836, 0.393, 6.281], [2.869, 3.189, 7.512], [5.648, 5.028, 13.85], [0.127, 3.354, 7.815], [7.488, 3.962, 17.756], [7.943, 5.652, 6.233], [7.91, 9.407, 5.413], [2.472, 7.339, 10.642], [6.96, 10.434, 7.592], [3.557, 6.326, 12.996], [5.672, 6.67, 7.876], [6.789, 10.482, 5.972], [5.194, 10.15, 5.731], [3.65, 9.4, 9.658], [5.507, 7.697, 13.963], [5.534, 3.272, 6.638], [2.499, 7.456, 12.307], [0.074, 8.82, 5.936], [6.182, 8.06, 8.572], [6.534, 6.389, 6.545], [7.602, 4.289, 5.36], [2.514, 9.981, 6.029], [3.943, 3.288, 6.282], [5.331, 1.158, 9.968], [9.007, 8.393, 6.138], [6.943, 8.456, 14.21], [3.984, 0.674, 7.887], [2.973, 6.073, 6.45], [8.116, 2.613, 7.263], [3.692, 1.853, 5.528], [10.028, 1.195, 9.997], [1.661, 4.061, 9.627], [9.042, 3.619, 8.111], [3.614, 4.779, 5.628], [7.008, 1.477, 5.327], [5.587, 6.299, 11.476], [8.846, 6.849, 5.586], [2.75, 1.168, 10.434], [8.001, 2.641, 14.597], [8.65, 8.45, 7.737], [5.913, 5.393, 8.844], [3.906, 0.495, 9.468], [7.659, 1.895, 11.301], [9.154, 2.346, 10.651], [6.005, 2.153, 11.046], [6.307, 5.27, 10.437], [9.3, 7.831, 11.204], [5.858, 3.737, 10.802], [7.038, 2.917, 6.097], [7.742, 9.582, 10.057], [1.665, 5.462, 7.202], [7.041, 2.471, 17.368], [0.33, 6.049, 24.666], [2.544, 8.866, 18.875], [2.396, 4.312, 20.552], [7.971, 7.79, 22.658], [5.25, 0.795, 22.853], [10.136, 6.104, 15.563], [8.015, 2.538, 24.612], [1.14, 9.874, 20.883], [0.325, 2.549, 24.671], [1.462, 5.847, 16.898], [3.222, 8.586, 17.116], [8.839, 7.26, 16.95], [4.873, 5.997, 19.303], [0.323, 9.551, 24.673], [6.723, 4.289, 24.239], [7.305, 8.005, 20.453], [1.597, 1.417, 18.573], [10.208, 2.485, 17.056], [1.337, 2.561, 20.786], [0.912, 4.407, 19.009], [7.971, 4.287, 22.654], [8.015, 9.535, 24.618], [5.25, 4.294, 22.849], [1.473, 7.8, 24.244], [0.0, 0.797, 22.855], [2.453, 0.849, 20.403], [2.72, 7.806, 22.657], [2.049, 4.278, 15.84], [4.215, 0.837, 19.099], [7.97, 0.786, 22.659], [5.25, 7.798, 22.851], [9.054, 0.959, 18.859], [5.035, 2.597, 19.353], [10.498, 7.799, 22.857], [4.135, 2.545, 23.138], [6.721, 7.79, 24.242], [4.936, 9.329, 17.525], [3.879, 2.586, 21.005], [1.471, 0.799, 24.247], [8.02, 6.034, 24.612], [9.386, 2.544, 23.141], [6.532, 9.992, 20.015], [5.574, 2.543, 24.666], [2.766, 9.551, 24.617], [3.813, 9.588, 20.971], [6.646, 2.471, 20.493], [7.7, 4.329, 20.628], [10.443, 2.499, 19.129], [2.13, 8.252, 20.706], [10.42, 0.552, 15.077], [3.357, 6.507, 17.722], [8.027, 0.738, 20.544], [2.721, 4.297, 22.653], [2.771, 6.05, 24.608], [2.768, 2.552, 24.615], [9.388, 6.043, 23.14], [10.413, 6.582, 18.103], [9.61, 9.079, 16.768], [3.852, 5.884, 20.968], [9.384, 9.546, 23.144], [6.72, 0.79, 24.244], [8.812, 9.436, 21.031], [5.577, 6.043, 24.663], [4.138, 6.046, 23.135], [9.208, 5.796, 20.906], [10.5, 4.294, 22.855], [1.364, 6.33, 20.57], [9.171, 2.571, 20.986], [1.476, 4.297, 24.242], [4.134, 9.547, 23.142], [5.573, 9.542, 24.67], [2.721, 0.804, 22.66], [1.631, 1.784, 16.254], [5.401, 1.637, 12.476], [1.637, 7.626, 16.015], [2.981, 8.925, 12.775], [2.098, 10.08, 16.22], [10.449, 10.341, 13.448], [7.018, 9.947, 14.853], [7.711, 5.138, 16.68], [8.71, 1.013, 16.65], [3.152, 4.116, 13.958], [10.367, 6.934, 14.004], [10.449, 8.714, 14.147], [9.092, 5.996, 13.046], [7.827, 4.803, 14.548], [8.729, 4.045, 18.845], [7.811, 7.398, 15.079], [3.269, 0.564, 12.819], [0.584, 9.226, 15.777], [1.029, 9.461, 10.275], [3.028, 1.993, 14.424], [5.325, 7.884, 19.64], [10.448, 5.802, 19.666], [7.929, 7.521, 18.676], [4.905, 9.631, 19.321], [1.019, 0.609, 10.692], [6.573, 6.0, 20.697], [3.729, 4.132, 19.017], [7.33, 1.067, 13.453], [0.009, 5.563, 10.804], [1.123, 0.649, 12.465]]}, "structure_after_r2SCAN": {"cell_angstrom": [10.5, 10.5, 30.0], "elements": "O O Si O O Si O O O O Si Si O Si O O Si Si Si O Si O O O Si Si O O O O Si Si O O O O Si O O O O O Si O Si Si O Si O O O O Si O O O O O O O O Si O Si Si Si O O Si O O O O O Hf O O O O O O Hf Hf Hf Hf O Hf Hf O O O O O O O Hf O Hf O O O O O O Hf O Hf Hf O O Hf O Hf O O O O O Hf Hf Hf O O Hf O O O Hf O O O Hf Hf O O Hf O O O O Hf Hf O O Ho O O O O Al O O Ho Ho Al O O Ho O O Ho Al O O O Al O Al Al O O Ho O O", "tags": "100111001101111001110010100101000110100000010100001100010110011111110101211221212111122111112222212112211222112221221111111122221112212212112222111111111111111111111111111111", "positions_angstrom": [[1.962, 4.088, 12.212], [4.109, 6.675, 7.456], [1.584, 4.051, 7.98], [9.012, 10.382, 12.244], [7.858, 5.634, 10.662], [0.889, 4.244, 11.052], [2.352, 7.379, 5.703], [8.678, 5.124, 7.597], [10.159, 3.198, 11.585], [8.583, 3.44, 9.602], [1.629, 8.667, 6.424], [9.189, 6.251, 11.332], [1.169, 6.785, 12.883], [2.204, 8.603, 9.611], [7.206, 8.707, 12.497], [1.655, 8.47, 8.05], [7.398, 9.168, 8.513], [5.167, 6.382, 13.012], [8.343, 9.121, 11.425], [5.973, 4.444, 18.487], [3.836, 0.393, 6.281], [2.869, 3.189, 7.512], [5.709, 5.056, 13.769], [0.127, 3.354, 7.815], [7.234, 3.965, 17.506], [7.943, 5.652, 6.233], [7.91, 9.407, 5.413], [2.481, 7.333, 10.617], [6.96, 10.434, 7.592], [3.548, 6.297, 12.955], [5.672, 6.67, 7.876], [6.789, 10.482, 5.972], [5.194, 10.15, 5.731], [3.664, 9.402, 9.657], [5.429, 7.743, 13.881], [5.534, 3.272, 6.638], [2.491, 7.438, 12.282], [0.074, 8.82, 5.936], [6.182, 8.06, 8.572], [6.534, 6.389, 6.545], [7.602, 4.289, 5.36], [2.514, 9.981, 6.029], [3.943, 3.288, 6.282], [5.334, 1.188, 9.93], [9.007, 8.393, 6.138], [6.869, 8.486, 14.108], [3.984, 0.674, 7.887], [2.973, 6.073, 6.45], [8.116, 2.613, 7.263], [3.692, 1.853, 5.528], [10.037, 1.228, 9.979], [1.667, 4.045, 9.623], [9.042, 3.619, 8.111], [3.614, 4.779, 5.628], [7.008, 1.477, 5.327], [5.581, 6.346, 11.429], [8.846, 6.849, 5.586], [2.755, 1.168, 10.419], [7.948, 2.618, 14.485], [8.65, 8.45, 7.737], [5.913, 5.393, 8.844], [3.915, 0.497, 9.465], [7.636, 1.914, 11.267], [9.142, 2.359, 10.641], [5.982, 2.178, 11.024], [6.3, 5.29, 10.425], [9.274, 7.857, 11.1], [5.849, 3.764, 10.812], [7.038, 2.917, 6.097], [7.713, 9.634, 10.026], [1.665, 5.462, 7.202], [6.801, 2.476, 17.111], [0.025, 6.083, 24.39], [2.432, 8.863, 18.581], [2.14, 4.338, 20.284], [7.666, 7.824, 22.382], [4.945, 0.829, 22.577], [9.951, 5.988, 15.42], [7.71, 2.572, 24.336], [0.891, 9.867, 20.552], [0.02, 2.583, 24.396], [1.248, 5.795, 16.748], [3.06, 8.565, 16.798], [8.655, 7.3, 16.798], [4.629, 6.019, 19.037], [0.018, 9.586, 24.397], [6.418, 4.324, 23.963], [6.997, 8.054, 20.208], [1.323, 1.415, 18.309], [9.985, 2.535, 16.815], [1.062, 2.597, 20.501], [0.663, 4.462, 18.721], [7.666, 4.322, 22.378], [7.71, 9.569, 24.342], [4.945, 4.329, 22.573], [1.168, 7.834, 23.968], [-0.305, 0.831, 22.58], [2.187, 0.871, 20.132], [2.415, 7.84, 22.381], [1.895, 4.26, 15.668], [3.939, 0.861, 18.816], [7.665, 0.821, 22.384], [4.945, 7.832, 22.575], [8.795, 0.995, 18.604], [4.766, 2.612, 19.079], [10.193, 7.834, 22.581], [3.83, 2.579, 22.862], [6.416, 7.824, 23.966], [4.745, 9.358, 17.22], [3.604, 2.618, 20.728], [1.166, 0.834, 23.971], [7.715, 6.068, 24.336], [9.081, 2.578, 22.865], [6.233, 10.033, 19.742], [5.269, 2.577, 24.39], [2.461, 9.585, 24.341], [3.547, 9.632, 20.709], [6.362, 2.5, 20.227], [7.423, 4.355, 20.363], [10.172, 2.526, 18.873], [1.908, 8.264, 20.4], [10.249, 0.558, 14.941], [3.165, 6.5, 17.446], [7.733, 0.768, 20.272], [2.416, 4.332, 22.377], [2.466, 6.084, 24.332], [2.463, 2.587, 24.339], [9.083, 6.078, 22.864], [10.218, 6.667, 17.928], [9.41, 9.12, 16.627], [3.582, 5.92, 20.689], [9.079, 9.581, 22.868], [6.414, 0.824, 23.968], [8.516, 9.474, 20.757], [5.272, 6.077, 24.387], [3.833, 6.08, 22.859], [8.937, 5.81, 20.644], [10.195, 4.328, 22.579], [1.114, 6.34, 20.343], [8.884, 2.6, 20.723], [1.17, 4.331, 23.966], [3.828, 9.581, 22.866], [5.268, 9.577, 24.394], [2.416, 0.838, 22.384], [1.411, 1.781, 16.055], [5.364, 1.64, 12.438], [1.362, 7.604, 15.848], [2.941, 8.91, 12.768], [1.926, 10.083, 15.979], [10.396, 10.334, 13.336], [6.952, 9.97, 14.76], [7.496, 5.165, 16.472], [8.499, 1.043, 16.43], [3.128, 4.088, 13.918], [10.347, 6.928, 13.947], [10.322, 8.71, 14.013], [9.092, 6.023, 12.943], [7.893, 4.791, 14.42], [8.472, 4.042, 18.598], [7.743, 7.408, 14.919], [3.235, 0.552, 12.806], [0.383, 9.243, 15.658], [1.044, 9.469, 10.265], [2.952, 1.99, 14.349], [5.036, 7.912, 19.38], [10.2, 5.842, 19.448], [7.65, 7.552, 18.449], [4.609, 9.647, 19.024], [1.025, 0.62, 10.654], [6.298, 6.025, 20.426], [3.467, 4.152, 18.744], [7.293, 1.053, 13.358], [0.001, 5.575, 10.716], [1.11, 0.656, 12.421]]}, "notes_on_the_results": {"known_limit": "Where our DFT code holds a lanthanide's 4f shell in the core, it uses pslibrary's PAW files with an added f projector. That projector was set by agreement with VASP, so a repeat in VASP isn't wholly independent. "}, "run_times": ["melt and quench of 2 cells with the learned potential PET-MAD, 64 runs (174 atoms): 2,247 to 5,195 s each on 4 vCPUs (AMD EPYC, Intel Xeon).", "r²SCAN relaxation in our DFT code, 128 runs (174 atoms): 154 to 872 s each on 16 vCPUs (AMD EPYC, Intel Xeon).", "HSE06 single point in our DFT code, 4 runs (174 atoms): 819 to 1,365 s each on 16 vCPUs (AMD EPYC, Intel Xeon)."]}